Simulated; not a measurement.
{"formula": "Ca2MnO4", "space_group": "Pbam", "property": "Bader charges", "method": {"name": "r²SCAN+U (U = 1.7 eV on Mn), with Bader's analysis of the density", "program": "our DFT code", "known_error": "In our tests on over 100 crystals, our DFT code's and VASP's mean charges of an element differed by 0.01 e in the median, and by about 0.3 e at most, in perchlorates, where our DFT code's match a calculation with all the electrons."}, "notes": ["Sites are numbered by element in the order of the structure's list, and are given only where an element's atoms differ by 0.05 e or more.", "A Bader charge is not an oxidation state: in a salt it's usually smaller, and in an alloy it also counts how the atoms share the space.", "Our own script averages the atoms' charges, and gives any maximum of the density on a bond between two like atoms of a non-metal or metalloid to those atoms.", "The remaining notes are on the crystal's structure and ground state.", "In our tests on oxides, the gap in r²SCAN with a U missed measured ones by 0.5 eV on average, and was about as often too wide as too narrow.", "r²SCAN+U can choose the wrong magnetic order, or give one to a crystal that really has none."], "caution": "The crystal's structure or ground state is in some doubt; see the notes after the results.", "structure": {"cell": {"a": 5.672, "b": 9.327, "c": 3.109}, "sites": [["Ca", "4g", 0.0799, 0.3177, 0], ["Mn", "2b", 0, 0, 0.5], ["O", "4g", 0.2098, 0.0489, 0], ["O", "4h", 0.1254, 0.8141, 0.5]], "relaxed_in": "r²SCAN+U (U = 1.7 eV on Mn)", "starting_structure": "a calculated one from the Open Quantum Materials Database"}, "values": {"mean_charges_e": {"Ca": 1.55, "Mn": 1.98, "O": -1.27}, "charges_of_unlike_sites_e": {"O1": -1.22, "O2": -1.31}, "mean_basin_volumes_Å3": {"Ca": 11.3, "Mn": 7.2, "O": 13.1}}, "ground_state": {"method": "r²SCAN+U", "program": "our DFT code", "energy_above_hull_meV_per_atom": 46, "magnetic_order": "antiferromagnetic"}, "notes_on_the_results": {"notes": ["The remaining notes are on the crystal's structure and ground state.", "The crystal lies 46 meV per atom above another structure of this formula, one from the Materials Project in space group I4_1/acd."]}, "run_times": {"this_property": ["Our DFT code, r²SCAN+U single point with Bader charges (14 atoms, 216 k-points, spin-polarised): 21 s on 16 vCPUs (AMD EPYC)."]}}